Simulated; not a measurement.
{"material": "amorphous SiO₂/largely crystalline HfO₂ with an oxide layer of 50% Ga and 50% Ti", "family": "dipole layers between amorphous silica and largely crystalline hafnia", "design": {"dopant": "Ga", "codopant": "Ti", "share": 50}, "added_cations_1e14_per_cm2": {"Ga": 3.63, "Ti": 3.63}, "method": "Learned potentials made this structure. NEP89 quenched the two films, and PET-MAD relaxed them, and then, with every mass set to 25 u, melted the middle of the stack at 5000 K, held it at 3200 K for 4.5 ps, cooled it to 1400 K in 9 ps and then to 100 K, and relaxed it. r²SCAN at 500 eV (PAW, Γ point, dipole correction) then relaxed it for up to 12 steps, towards 0.12 eV/Å. Atoms tagged 0 stayed where the potentials put them, and those tagged 2 moved as one body. The undoped stacks' and crystalline oxides' values were calculated beforehand in the DFT code, with the same PAW files. A threshold shift is the vacuum step of a blank, which is the same stack with a layer of HfO₂, less this stack's.", "check_against_measurements": "This method missed its check: for six elements, differences between mean shifts were 0.32 V off, where 0.25 was allowed and predicting no change gives 0.44. That supports a large change's direction, and not its size. The other quantities are unchecked. No measured shift was compared for Ga. Measured with Ti alone, in other stacks: about +0.25 V for 1 nm of its oxide (Maeng et al., Applied Physics Letters 96, 082905, 2010).", "limits": "There is no silicon channel, gate metal or fixed charge, and the layer was put at the interface by hand. The potentials have no explicit long-range electrostatics. PET-MAD's energies favour large dipoles more than r²SCAN's do, so it probably exaggerates differences between layers. The slab's free faces can set its gap. The melt's height is fixed by an assumed volume for each oxide, which the added thickness mostly repeats.", "note": "This is one small glass. Its step scatters from glass to glass by 0.6 to 1.2 V, depending on the layer, so only the mean of many is a prediction. A state's shares are as the DFT code divides it among the atoms, and another division would give other shares.", "zero_of_the_shifts": "The blank only adds HfO₂ to HfO₂, which should shift nothing, yet its vacuum step lies 0.26 ± 0.05 V from that of the stack with no layer, for an unknown cause. So the zero of these shifts is unsure by about that much, and those from the blank were mostly more negative than the measured ones.", "threshold_shift_of_all_cells_V": {"mean": 0.102, "standard_error": 0.063, "cells": 127, "mean_from_the_stack_with_no_layer": 0.364}, "r2SCAN": {"vacuum_step_hafnia_less_silica_eV": -1.447, "slab_gap_eV": 3.126, "highest_filled_state_shares": {"O": 0.94, "Si": 0.0, "Hf": 0.03, "Ti": 0.0, "Ga": 0.01}, "lowest_empty_state_shares": {"O": 0.23, "Si": 0.01, "Hf": 0.03, "Ti": 0.72, "Ga": 0.01}, "threshold_shift_V": -0.098, "largest_force_left_eV_per_angstrom": 0.106, "dopants": {"Ga": {"effective_coordination_number": 4.09, "oxygen_bond_angstrom": 1.854, "share_of_its_oxygens_on_Si": 0.5, "share_of_its_oxygens_on_Hf": 0.29}, "Ti": {"effective_coordination_number": 4.24, "oxygen_bond_angstrom": 1.871, "share_of_its_oxygens_on_Si": 0.38, "share_of_its_oxygens_on_Hf": 0.5}}, "Si_O_Si_bridges": 41, "oxygens_on_one_Si": 14, "O_O_bonds": 0}, "structure_from_the_learned_potentials": {"cell_angstrom": [10.5, 10.5, 29.0], "elements": "O Si Si Si O O O Si O O O O O O O Si O O Si Si O O Si O O Si O O Si O Si O Si O Si O O O Si O O O O O Si Si O O O Si O O O O Si O O Si O O O O O Si O Si O Si Si Si O O O O O Hf O Hf O O Hf Hf Hf Hf Hf O O O Hf O O O O Hf O Hf O O O O O O O O O O O O O Hf O Hf Hf O Hf Hf O O O O Hf Hf O O O Hf O O Hf O Hf Hf Hf O O O Hf O O O O Hf O O O Ti O O Ga Ti O O O O O Ga Ti Ga O Ti O O O O O Ga", "tags": "1110101001101010110001001000111010000111111011110110101010000101001110101111211111112121212222212212122212221221222111112111222111222211221221211111111111111111111111", "positions_angstrom": [[8.956, 8.508, 13.581], [5.812, 9.09, 10.401], [0.222, 5.133, 12.196], [6.634, 8.382, 7.64], [5.493, 0.869, 13.236], [3.826, 2.789, 8.955], [5.301, 0.12, 10.595], [9.465, 2.589, 8.407], [0.504, 2.255, 7.944], [6.888, 6.592, 13.83], [0.349, 5.773, 10.7], [0.215, 10.23, 7.901], [6.67, 8.781, 11.709], [9.564, 5.928, 6.22], [3.209, 0.716, 11.9], [0.152, 10.073, 6.266], [7.591, 4.04, 11.207], [4.846, 2.686, 11.326], [8.408, 1.641, 5.971], [4.251, 2.934, 7.415], [5.741, 6.997, 7.642], [9.797, 6.338, 12.93], [5.97, 5.375, 7.562], [7.142, 5.053, 6.499], [8.282, 6.338, 10.11], [5.689, 0.572, 6.233], [8.088, 7.968, 7.096], [10.138, 7.206, 8.53], [7.082, 5.296, 10.396], [6.214, 3.953, 14.497], [3.733, 3.496, 10.419], [8.391, 1.663, 7.605], [2.312, 4.594, 14.487], [6.766, 9.087, 9.082], [2.854, 0.858, 6.278], [1.548, 0.157, 5.606], [4.211, 0.313, 5.563], [1.214, 0.826, 10.138], [9.803, 6.873, 10.055], [8.449, 7.463, 16.101], [3.788, 5.138, 10.399], [0.328, 2.462, 15.132], [1.524, 5.108, 13.133], [4.683, 4.481, 7.116], [10.161, 7.975, 12.634], [4.466, 6.521, 11.028], [0.992, 1.488, 12.787], [9.193, 2.364, 10.05], [3.076, 2.492, 6.353], [4.783, 1.098, 11.788], [10.011, 3.722, 12.142], [6.43, 4.784, 8.998], [9.937, 8.177, 11.04], [9.149, 4.119, 8.011], [7.582, 8.873, 16.317], [2.651, 0.53, 7.889], [3.587, 5.605, 14.464], [9.586, 7.378, 6.997], [9.504, 0.503, 5.572], [8.792, 3.213, 5.572], [6.974, 1.133, 5.382], [2.28, 3.054, 11.032], [6.045, 9.573, 6.727], [1.888, 1.518, 11.44], [5.433, 1.809, 7.269], [8.686, 4.574, 6.517], [1.181, 8.218, 13.08], [8.702, 2.934, 11.557], [1.515, 1.802, 14.302], [1.196, 0.878, 8.522], [8.075, 2.129, 12.833], [10.424, 8.464, 6.1], [8.48, 2.637, 19.81], [3.14, 2.163, 18.048], [6.928, 0.442, 18.721], [8.553, 6.609, 18.221], [10.195, 1.216, 21.803], [3.222, 3.831, 19.369], [4.889, 5.009, 19.667], [8.61, 5.262, 19.793], [5.104, 1.372, 18.009], [10.158, 3.982, 19.453], [10.398, 8.999, 19.518], [6.461, 9.214, 19.526], [6.695, 4.995, 23.191], [1.418, 5.06, 19.198], [4.946, 8.947, 23.556], [9.124, 4.798, 14.927], [4.947, 7.579, 22.085], [1.356, 4.912, 15.801], [3.191, 3.744, 21.606], [6.695, 6.462, 21.797], [10.198, 3.744, 21.608], [10.195, 4.993, 23.194], [3.193, 1.215, 21.8], [8.4, 1.444, 17.747], [4.942, 3.697, 23.556], [1.448, 8.943, 23.557], [4.974, 7.804, 19.853], [10.194, 6.463, 21.801], [2.017, 9.919, 17.686], [1.447, 3.696, 23.568], [1.444, 0.886, 23.618], [8.445, 0.89, 23.617], [4.647, 10.28, 19.263], [8.441, 6.141, 23.615], [6.702, 3.742, 21.608], [4.946, 0.888, 23.61], [4.962, 2.512, 19.876], [4.946, 2.328, 22.084], [6.702, 8.992, 21.602], [1.28, 1.197, 18.511], [1.444, 7.578, 22.083], [1.444, 6.14, 23.615], [8.446, 7.58, 22.083], [1.575, 6.22, 17.472], [3.103, 7.558, 18.024], [3.808, 9.034, 14.303], [10.45, 7.572, 18.056], [1.534, 10.38, 20.005], [10.195, 10.24, 23.188], [3.051, 9.016, 19.462], [4.327, 10.307, 16.532], [1.388, 2.624, 19.972], [3.197, 6.464, 21.801], [6.697, 10.243, 23.187], [10.197, 8.992, 21.601], [6.619, 2.783, 17.921], [6.731, 4.024, 19.488], [8.437, 8.113, 19.811], [1.444, 2.331, 22.092], [8.447, 2.332, 22.09], [3.194, 10.24, 23.187], [8.45, 3.698, 23.567], [3.682, 7.014, 12.337], [9.865, 5.115, 17.544], [3.194, 4.992, 23.192], [6.699, 1.214, 21.798], [6.84, 8.349, 17.717], [4.947, 6.14, 23.618], [8.448, 8.946, 23.558], [4.842, 6.387, 18.07], [3.194, 8.992, 21.6], [2.022, 7.755, 15.648], [1.977, 0.447, 15.066], [7.09, 2.442, 14.536], [2.66, 3.007, 14.313], [6.806, 5.605, 18.133], [7.09, 8.376, 13.336], [9.949, 3.745, 16.06], [10.299, 2.615, 17.827], [8.396, 2.566, 15.968], [6.603, 9.144, 14.978], [8.358, 10.235, 16.578], [4.664, 7.914, 10.164], [5.495, 5.615, 14.749], [2.793, 7.612, 13.845], [8.593, 6.442, 14.529], [5.302, 6.605, 16.204], [2.681, 9.539, 16.0], [6.056, 1.427, 15.733], [5.973, 6.008, 11.316], [1.474, 7.813, 20.06], [3.365, 5.039, 17.661], [9.892, 0.246, 18.647], [5.2, 10.47, 14.858]]}, "structure_after_r2SCAN": {"cell_angstrom": [10.5, 10.5, 29.0], "elements": "O Si Si Si O O O Si O O O O O O O Si O O Si Si O O Si O O Si O O Si O Si O Si O Si O O O Si O O O O O Si Si O O O Si O O O O Si O O Si O O O O O Si O Si O Si Si Si O O O O O Hf O Hf O O Hf Hf Hf Hf Hf O O O Hf O O O O Hf O Hf O O O O O O O O O O O O O Hf O Hf Hf O Hf Hf O O O O Hf Hf O O O Hf O O Hf O Hf Hf Hf O O O Hf O O O O Hf O O O Ti O O Ga Ti O O O O O Ga Ti Ga O Ti O O O O O Ga", "tags": "1110101001101010110001001000111010000111111011110110101010000101001110101111211111112121212222212212122212221221222111112111222111222211221221211111111111111111111111", "positions_angstrom": [[9.019, 8.615, 13.402], [5.753, 9.142, 10.346], [0.278, 5.126, 12.124], [6.634, 8.382, 7.64], [5.571, 0.933, 13.166], [3.826, 2.789, 8.955], [5.322, 0.205, 10.502], [9.465, 2.589, 8.407], [0.504, 2.255, 7.944], [7.04, 6.498, 13.621], [0.38, 5.74, 10.625], [0.215, 10.23, 7.901], [6.465, 8.818, 11.722], [9.564, 5.928, 6.22], [3.276, 0.762, 11.865], [0.152, 10.073, 6.266], [7.586, 4.049, 11.216], [4.867, 2.766, 11.302], [8.408, 1.641, 5.971], [4.251, 2.934, 7.415], [5.741, 6.997, 7.642], [9.942, 6.395, 12.876], [5.97, 5.375, 7.562], [7.142, 5.053, 6.499], [8.299, 6.34, 10.146], [5.689, 0.572, 6.233], [8.088, 7.968, 7.096], [10.138, 7.206, 8.53], [7.086, 5.302, 10.388], [6.325, 3.861, 14.339], [3.731, 3.53, 10.386], [8.391, 1.663, 7.605], [2.447, 4.505, 14.304], [6.766, 9.087, 9.082], [2.854, 0.858, 6.278], [1.548, 0.157, 5.606], [4.211, 0.313, 5.563], [1.238, 0.806, 10.125], [9.826, 6.854, 10.036], [8.596, 7.419, 15.875], [3.78, 5.16, 10.254], [0.486, 2.311, 15.093], [1.618, 5.051, 12.994], [4.683, 4.481, 7.116], [10.254, 8.05, 12.544], [4.443, 6.552, 10.863], [1.02, 1.423, 12.723], [9.2, 2.368, 10.029], [3.076, 2.492, 6.353], [4.84, 1.169, 11.722], [10.014, 3.742, 12.107], [6.43, 4.784, 8.998], [10.016, 8.183, 10.953], [9.149, 4.119, 8.011], [7.722, 8.827, 16.092], [2.651, 0.53, 7.889], [3.734, 5.483, 14.239], [9.586, 7.378, 6.997], [9.504, 0.503, 5.572], [8.792, 3.213, 5.572], [6.974, 1.133, 5.382], [2.286, 3.063, 10.999], [6.045, 9.573, 6.727], [1.93, 1.514, 11.397], [5.433, 1.809, 7.269], [8.686, 4.574, 6.517], [1.262, 8.324, 12.984], [8.72, 2.942, 11.512], [1.646, 1.698, 14.204], [1.196, 0.878, 8.522], [8.125, 2.056, 12.732], [10.424, 8.464, 6.1], [8.653, 2.594, 19.563], [3.301, 2.115, 17.783], [7.095, 0.406, 18.492], [8.714, 6.569, 17.996], [10.385, 1.173, 21.523], [3.394, 3.802, 19.092], [5.06, 4.985, 19.402], [8.768, 5.234, 19.561], [5.272, 1.335, 17.766], [10.324, 3.954, 19.205], [10.597, 8.962, 19.228], [6.625, 9.182, 19.276], [6.885, 4.952, 22.911], [1.587, 5.02, 18.934], [5.136, 8.904, 23.276], [9.265, 4.694, 14.699], [5.137, 7.536, 21.805], [1.496, 4.813, 15.617], [3.381, 3.702, 21.325], [6.885, 6.42, 21.517], [10.388, 3.701, 21.328], [10.385, 4.95, 22.914], [3.383, 1.172, 21.52], [8.558, 1.386, 17.521], [5.132, 3.655, 23.276], [1.638, 8.901, 23.277], [5.144, 7.77, 19.587], [10.384, 6.42, 21.521], [2.035, 9.808, 17.487], [1.637, 3.654, 23.288], [1.634, 0.843, 23.338], [8.635, 0.847, 23.337], [4.824, 10.252, 19.036], [8.631, 6.099, 23.335], [6.892, 3.699, 21.328], [5.136, 0.845, 23.33], [5.133, 2.492, 19.606], [5.136, 2.286, 21.804], [6.892, 8.949, 21.322], [1.436, 1.172, 18.261], [1.634, 7.535, 21.802], [1.634, 6.097, 23.335], [8.636, 7.538, 21.803], [1.76, 6.201, 17.216], [3.306, 7.573, 17.711], [3.92, 8.96, 14.128], [10.614, 7.505, 17.793], [1.725, 10.372, 19.765], [10.385, 10.198, 22.908], [3.233, 8.993, 19.204], [4.434, 10.149, 16.394], [1.567, 2.598, 19.704], [3.387, 6.421, 21.521], [6.887, 10.201, 22.907], [10.387, 8.95, 21.321], [6.793, 2.752, 17.678], [6.897, 3.995, 19.224], [8.628, 8.084, 19.541], [1.634, 2.288, 21.812], [8.637, 2.29, 21.81], [3.384, 10.197, 22.907], [8.64, 3.655, 23.286], [3.608, 6.988, 12.145], [9.979, 5.048, 17.311], [3.384, 4.95, 22.912], [6.889, 1.172, 21.517], [6.978, 8.301, 17.482], [5.137, 6.098, 23.338], [8.638, 8.904, 23.278], [5.03, 6.371, 17.812], [3.384, 8.949, 21.32], [2.121, 7.614, 15.462], [2.172, 0.352, 14.927], [7.152, 2.333, 14.392], [2.773, 2.914, 14.135], [6.976, 5.566, 17.861], [7.204, 8.296, 13.181], [10.081, 3.678, 15.873], [10.437, 2.579, 17.615], [8.51, 2.493, 15.744], [6.696, 9.081, 14.806], [8.518, 10.175, 16.343], [4.609, 7.972, 10.044], [5.609, 5.531, 14.522], [2.847, 7.592, 13.671], [8.702, 6.33, 14.376], [5.453, 6.584, 15.932], [2.817, 9.41, 15.874], [6.119, 1.31, 15.65], [5.94, 6.056, 11.227], [1.675, 7.77, 19.769], [3.545, 5.029, 17.402], [10.058, 0.212, 18.406], [5.278, 10.373, 14.701]]}, "run_times": ["melt and quench of 2 cells with the learned potential PET-MAD, 64 runs (166 atoms): 3,446 to 5,649 s each on 4 vCPUs (AMD EPYC).", "r²SCAN relaxation, 128 runs (166 atoms): 92 to 744 s each on 16 vCPUs (AMD EPYC, Intel Xeon).", "HSE06 single point, 4 runs (166 atoms): 446 to 1,304 s each on 16 vCPUs (AMD EPYC, Intel Xeon)."]}